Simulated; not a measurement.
{"formula": "Fe2PuCl8", "space_group": "C2/m", "property": "Mössbauer parameters", "of": {"nucleus": "57Fe"}, "method": {"name": "r²SCAN+rVV10", "program": "dft"}, "notes": ["The parameters are for atoms at rest. Velocities are for the γ ray of 14.41 keV. They are calculated without the U, on the structure and in the magnetic order that r²SCAN+U+rVV10 gave. The splitting has the sign of eQVzz, for the excited level's tabulated quadrupole moment Q of +160 mb (Stone, IAEA, INDC(NDS)-0833, 2021).", "The isomer shift is against α-iron, at room temperature, from the density at the nucleus by a straight line that is fitted to the measured shifts of 37 sites. It puts iron(III) oxides about 0.1 mm/s too high, and high-spin iron(II) salts as much too low. A negative field opposes the moment. The field isn't given as a value for a crystal with a gap, or with O, S, F, Cl or Br, since in high-spin iron(III) salts the functional gives only about 55% of the measured one, and in high-spin iron(II) salts the orbital and dipolar parts, which are left out, can cancel most of it.", "Spin–orbit coupling is left out, which can move the gradients at and beside Pu. In our tests it moved some heavy elements' by next to nothing, and Bi's in Bi₂Se₃ by over half.", "The gradients are those of the magnetic state, whose order, uneven filling of the orbitals or slight distortion can give a site a gradient or an asymmetry that the structure's symmetry forbids.", "The remaining notes are on the crystal's structure and ground state.", "A partly filled 5f shell has several states in r²SCAN, and a calculation can end in one that is up to 0.1 eV per atom above the lowest, with another gap and another ranking of the magnetic orders.", "r²SCAN puts the filled 5f levels of plutonium too high and the empty ones too low, so the real gap may be much wider than r²SCAN's, as it was by 1.5 to 2 eV in our tests of three dioxides.", "r²SCAN+U+rVV10 can choose the wrong magnetic order, or give one to a crystal that really has none."], "caution": "The crystal's structure or ground state is in some doubt; see the notes after the results.", "structure": {"cell": {"a": 12.88, "b": 7.372, "c": 6.24, "beta": 93.21}, "sites": [["Fe", "4i", 0.1866, 0, 0.6306], ["Pu", "2a", 0, 0, 0], ["Cl", "4i", 0.1729, 0, 0.2563], ["Cl", "4i", 0.3474, 0, 0.7555], ["Cl", "8j", 0.084, 0.2386, 0.7446]], "relaxed_in": "r²SCAN+U+rVV10 (U = 2.5 eV on Fe)", "starting_structure": "a calculated one from the Alexandria database"}, "values": {"sites": {"Fe": {"isomer_shift_mm_per_s": 0.62, "quadrupole_splitting_mm_per_s": 1.25, "Vzz_1e21_V_per_m2": 6.96, "asymmetry": 0.7, "Vzz_axis": "at 30° to its shortest bond (to Cl)", "contact_hyperfine_field_T": null, "spin_moment_in_atomic_sphere_μB": 3.52}}}, "ground_state": {"method": "r²SCAN+U+rVV10", "program": "dft", "energy_above_hull_meV_per_atom": 114, "magnetic_order": "antiferromagnetic"}, "notes_on_the_results": {"notes": ["At Fe the calculation gives a contact hyperfine field of −15.4 T.", "By Löwdin's projections, Fe's d orbitals hold 6.23 electrons, and dxy + dx²−y² − (dxz + dyz)/2 − dz² is +0.42, with z along the axis of Vzz. These counts move charge from anions to cations, so they compare only between sites with like neighbours, and to about 0.03 electron. A positive imbalance makes Vzz more positive, but uneven p orbitals, which aren't counted, often outweigh it.", "The remaining notes are on the crystal's structure and ground state.", "The crystal's relaxation moved far from the starting structure.", "The ground state's moments on plutonium are the spins alone, without the orbital moments that spin–orbit coupling brings. The real moments on plutonium, and their order, may be quite different, or they may vanish.", "The electrons with a U may settle in several states, and this is the lowest that a search found in this cell."]}, "run_times": {"this_property": ["r²SCAN+rVV10 single point, 3 runs (22 atoms, spin-polarised): from 58 s to 2.0 min (both of those: 72 k-points) on 16 vCPUs, summing to 4.2 min.", "r²SCAN+rVV10 single point with electric field gradients (22 atoms, 72 k-points, spin-polarised): 1.9 min on 16 vCPUs (Intel Xeon).", "Together these used 97 vCPU-minutes."]}}